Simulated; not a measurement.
{"formula": "CaMoO4", "space_group": "I4_1/a", "property": "the elastic constants, and the bulk, shear and Young's moduli, in HSE06", "method": {"name": "small strains in HSE06, starting from the crystal as relaxed in HSE06", "program": "dft", "run_in": "HSE06", "as_run": ["The DFT code strained the relaxed crystal in HSE06. Its stresses are corrected for a coarse k-mesh by runs of r²SCAN."], "in_general": "The crystal is relaxed in HSE06, with D3 dispersion if its ground state is in HSE06+D3 or has layers, chains or molecules, and strained slightly along each independent direction, in its magnetic order. Each cell's atoms are relaxed on a coarse k-mesh, and r²SCAN's change of stress on a fine one corrects for that, except in magnetic, correlated or nearly gapless insulators. The moduli are Hill's means at 0 K. The DFT code relaxes the crystal and each strained cell's atoms, and gives the stresses. Our own scripts combine them and fit the constants."}, "notes": ["The DFT code strained the relaxed crystal in HSE06. Its stresses are corrected for a coarse k-mesh by runs of r²SCAN."], "values": {"bulk_modulus_in_HSE06_in_GPa": 78, "shear_modulus_in_HSE06_in_GPa": 38, "Young's_modulus_in_HSE06_in_GPa": 98}, "structure": {"origin_choice": 2, "cell": {"a": 5.24, "c": 11.464}, "sites": [["Ca", "4a", 0, 0.25, 0.125], ["Mo", "4b", 0, 0.25, 0.625], ["O", "16f", 0.1461, 0.0083, 0.7085]], "relaxed_in": "HSE06", "starting_structure": "a measured one from the Crystallography Open Database"}, "notes_on_the_results": {"notes": ["Elastic constants in GPa (atoms relaxed under strains of about 1%, x along a and y in the plane of a and b): C₁₁ = 141, C₁₂ = 56.1, C₁₃ = 47.2, C₃₃ = 120, C₄₄ = 33.8, C₆₆ = 42.1, C₁₆ = −11.3.", "A polycrystal, by Hill's mean: bulk modulus 77.7 GPa, shear modulus 37.9 GPa, Young's modulus 97.8 GPa, Poisson's ratio 0.29.", "Held at the hybrid's lattice and not its own, and with its atoms relaxed, r²SCAN gives a bulk modulus of 79.7 GPa and a shear modulus of 39.3 GPa."]}, "run_times": {"this_calculation": ["r²SCAN relaxation in a fixed cell for the elastic constants, 5 runs (12 atoms, 128 k-points): from 23 s (5 steps) to 2.2 min (6 steps) on 16 vCPUs (Intel Xeon), summing to 4.3 min.", "HSE06 relaxation in a fixed cell for the elastic constants, 4 runs (12 atoms, 3×3×3 k-mesh): from 2.8 min (2 steps) to 5.5 min (4 steps) on 16 vCPUs (Intel Xeon), summing to 17 min.", "r²SCAN single point for the elastic constants, 8 runs (12 atoms): from 3 s (3×3×3 k-mesh) to 26 s (128 k-points) on 4 vCPUs, summing to 80 s.", "Together these used 5.7 vCPU-hours."]}}